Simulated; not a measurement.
{"formula": "LiCa3Si2N5", "space_group": "C2/c", "property": "relaxed structure and formation energy", "method": {"name": "r²SCAN", "program": "dft", "known_error": "On compounds other than oxides and halides in our tests, it missed measured formation enthalpies by 0.06 eV per atom and volumes by 1.6% on average. Its competing phases and elements may have used one too. Put on one zero, their energies agreed within 0.13 meV per atom in nine of ten, but about one magnetic run in fifty ended in another state."}, "notes": ["A learned potential took the relaxation's first steps, and DFT finished it. No distortion of lower symmetry was looked for, except any that an order of spins or orbitals brings, so the crystal may be unstable against one.", "The hull is built from a list of measured and predicted phases of these elements, in the same method. Most of those were relaxed by a learned potential and then loosely by DFT, which in a few left the potential's cell as it was.", "A label such as Li1 counts that element's sites, in the structure's order.", "The formation energy is relative to bcc Li, fcc Ca, diamond Si and N₂ molecules.", "Our list of phases has no other structure of this formula, so none was compared.", "The gap in r²SCAN is typically 20 to 30% too narrow, by our tests."], "structure": {"cell": {"a": 5.144, "b": 20.377, "c": 10.343, "beta": 91.19}, "sites": [["Li", "4e", 0, 0.1274, 0.25], ["Li", "4e", 0, 0.656, 0.25], ["Ca", "8f", 0.2456, 0.2851, 0.1455], ["Ca", "8f", 0.246, 0.0899, 0.6441], ["Ca", "8f", 0.2488, 0.4811, 0.632], ["Si", "8f", 0.1902, 0.1966, 0.452], ["Si", "8f", 0.2029, 0.3952, 0.9618], ["N", "8f", 0.1265, 0.3717, 0.5771], ["N", "8f", 0.1282, 0.1763, 0.088], ["N", "8f", 0.2281, 0.2259, 0.6163], ["N", "8f", 0.2335, 0.033, 0.1223], ["N", "8f", 0.2354, 0.4021, 0.13]], "relaxed_in": "r²SCAN", "before_relaxation": {"source": "a calculated one from the Materials Project", "space_group": "C2/c", "cell": {"a": 5.182, "b": 20.518, "c": 10.42, "beta": 91.06}, "sites": [["Li", "4e", 0, 0.1278, 0.25], ["Li", "4e", 0, 0.6549, 0.25], ["Ca", "8f", 0.2463, 0.2849, 0.1456], ["Ca", "8f", 0.247, 0.0897, 0.6446], ["Ca", "8f", 0.2493, 0.481, 0.6321], ["Si", "8f", 0.1904, 0.1965, 0.4524], ["Si", "8f", 0.2033, 0.3953, 0.9621], ["N", "8f", 0.1263, 0.372, 0.5768], ["N", "8f", 0.1282, 0.1763, 0.0879], ["N", "8f", 0.228, 0.2261, 0.6165], ["N", "8f", 0.2331, 0.0331, 0.1228], ["N", "8f", 0.2356, 0.4023, 0.1302]]}}, "values": {"formation_energy_eV_per_atom": -1.331, "energy_above_hull_meV_per_atom": 0, "cohesive_energy_eV_per_atom": 5.07, "band_gap_eV": 2.86, "gap_is_direct": false, "least_direct_gap_eV": 2.88, "density_g_per_cm3": 3.11, "volume_Å3_per_atom": 12.32, "magnetic_order": "none", "dimensions_of_bonding": 3, "is_polar": false, "nearest_neighbours_Å": {"Si–N": 1.71, "Li–N": 2.0, "Ca–N": 2.34}, "neighbours": {"Li1": "6 N (2 at 2.07, 2 at 2.60 and 2 at 2.64 Å, the nearest two 122° apart) and 2 Li at 2.64 Å", "Li2": "4 N (2 at 2.00 and 2 at 2.55 Å, the nearest two 147° apart) [LiN₄, with angles of 73, 112, 147 and 161°; 2 more N at 3.02 Å]", "Ca1": "6 N at 2.37 to 2.68 Å", "Ca2": "6 N at 2.34 to 2.79 Å [CaN₆ octahedron, uneven bonds, angles 67 to 104°]", "Ca3": "6 N at 2.38 to 2.84 Å and 1 Li at 2.82 Å [CaN₆ octahedron, uneven bonds, angles 68 to 98°]", "Si1": "4 N at 1.71 to 1.81 Å and 1 Si at 2.47 Å [SiN₄ tetrahedron, angles 93 to 121°]", "Si2": "4 N at 1.74 to 1.80 Å [SiN₄ tetrahedron, angles 100 to 117°]", "N1 and N2": "2 Si at 1.71 to 1.80 Å (126 to 134° apart), 2 Li (1 at 2.00 to 2.07 and 1 at 2.55 to 2.60 Å) and 2 Ca at 2.37 to 2.63 Å", "N3": "2 Si at 1.78 and 1.81 Å (87° apart) and 4 Ca at 2.47 to 2.79 Å", "N4": "1 Si at 1.74 Å, 5 Ca at 2.51 to 2.84 Å and 1 Li at 2.64 Å", "N5": "1 Si at 1.75 Å and 5 Ca at 2.34 to 2.63 Å"}, "shortest_distances_of_other_pairs_Å": {"Li–Si": 2.62, "Ca–Si": 2.95, "Ca–Ca": 3.2}, "lowest_mixture_of_other_formulas": [{"formula": "CaSiN2", "space_group": "P2_12_12_1", "share_of_atoms": 0.364, "formation_energy_eV_per_atom": -1.449, "structure_is_from": "our own calculations"}, {"formula": "Li4Ca3Si2N6", "space_group": "C2/m", "share_of_atoms": 0.341, "formation_energy_eV_per_atom": -1.159, "structure_is_from": "the Materials Project"}, {"formula": "Ca5Si2N6", "space_group": "C2/c", "share_of_atoms": 0.295, "formation_energy_eV_per_atom": -1.348, "structure_is_from": "the Materials Project"}], "energy_above_that_mixture_meV_per_atom": -10}, "notes_on_the_results": {"notes": ["Through its 6 N, Li1 shares faces with 2 Ca, edges with 2 Li and 4 Si, and corners with 12 Ca and 2 Si. Through its 4 N, Li2 shares edges with 2 Li and 2 Si, and corners with 8 Ca and 4 Si. Through its 6 N, Ca1 shares edges with 6 Ca and 3 Si, and corners with 4 Li, 3 Ca (Ca–N–Ca 163 to 175°) and 5 Si. Through its 6 N, Ca2 shares edges with 9 Ca and 2 Si, and corners with 3 Li, 2 Ca (Ca–N–Ca 170°) and 4 Si. Through its 6 N, Ca3 shares a face with 1 Li, edges with 8 Ca and 2 Si, and corners with 3 Li, 5 Ca (Ca–N–Ca 151 to 175°) and 3 Si. Through its 4 N, Si1 shares edges with 1 Li, 3 Ca and 1 Si, and corners with 2 Li, 6 Ca and 2 Si (Si–N–Si 126 to 134°). Through its 4 N, Si2 shares edges with 2 Li and 4 Ca, and corners with 1 Li, 6 Ca and 2 Si (Si–N–Si 126 to 134°).", "The CaSiN₂ in the mixture lies 14 meV per atom below a measured form, which is in space group Pbca (COD 4311197).", "The relaxed crystal is itself among the listed phases, one from the Materials Project, and the Materials Project or the COD lists a sample in its space group.", "No moments survive from a start with parallel spins.", "The band gap is indirect, from the zone-boundary point k = (0, 1, 0) to a point near k = (0, 0.47, 0). At their nearest, the two edges' k-points lie 0.16 Å⁻¹ apart. The least direct gap lies at a point near k = (0, 0.69, 0). Here k is in the reciprocal axes of the conventional cell."]}, "run_times": {"relaxation_and_ground_state": ["The learned potential PET-MAD, first guess at the structure, which DFT may not use (44 atoms): 15 s on 4 vCPUs (AMD EPYC).", "r²SCAN single point, 2 runs (44 atoms): 17 s (20 k-points, spin-polarised) and 22 s (80 k-points) on 16 vCPUs (AMD EPYC).", "r²SCAN relaxation (44 atoms, 20 k-points, 4 steps): 15 s on 16 vCPUs (AMD EPYC).", "r²SCAN single point with band energies, 3 runs (44 atoms, 20 k-points): from 9 s (bands at 16 k-points) to 24 s (bands at 59 k-points) on 16 vCPUs (AMD EPYC), summing to 47 s.", "Together these used 28 vCPU-minutes."]}}